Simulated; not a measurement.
{"formula": "HfIrSn", "space_group": "P-62m", "property": "relaxed structure and formation energy", "method": {"name": "r²SCAN", "program": "dft", "known_error": "On alloys and other crystals with few anions or none in our tests, it missed measured formation enthalpies by 0.05 eV per atom and volumes by 1.5% on average. Its competing phases and elements may have used one too. Put on one zero, their energies agreed within 0.13 meV per atom in nine of ten, but about one magnetic run in fifty ended in another state."}, "notes": ["A learned potential took the relaxation's first steps, and DFT finished it. No distortion of lower symmetry was looked for, except any that an order of spins or orbitals brings, so the crystal may be unstable against one.", "The values with spin–orbit coupling rest on a further run, with no atom moved. All the others leave it out.", "The hull is built from a list of measured and predicted phases of these elements, in the same method. Most of those were relaxed by a learned potential and then loosely by DFT, which in a few left the potential's cell as it was.", "In our tests the cohesive energies of 22 transition metals missed by 0.4 eV per atom on average, and a compound carries its elements' errors in proportion.", "The states at the Fermi level are averaged over about 0.1 eV.", "A label such as Ir1 counts that element's sites, in the structure's order.", "The formation energy is relative to hcp Hf, fcc Ir and grey Sn.", "A real form can lie above another if it is made at high pressure or temperature. DFT can also misrank two forms, as r²SCAN puts rutile above anatase, and hcp Co above bcc.", "r²SCAN puts grey tin, the reference for Sn, about 0.1 eV per atom too far below white tin, the metal (against the real difference in Mehl et al., arXiv:2010.07168). So a metal's formation energy can be about 0.1 eV too high for each Sn atom, as our fit to measured intermetallics also finds, with a wide scatter. That changes its energy above the hull only where elemental Sn is a competing phase."], "caution": "Some of these results are doubtful; see the notes after them.", "structure": {"cell": {"a": 7.302, "c": 3.697}, "sites": [["Hf", "3f", 0.3945, 0, 0], ["Ir", "1a", 0, 0, 0], ["Ir", "2d", "1/3", "2/3", 0.5], ["Sn", "3g", 0.7326, 0, 0.5]], "relaxed_in": "r²SCAN", "before_relaxation": {"source": "a calculated one from the Materials Project", "space_group": "P-62m", "cell": {"a": 7.297, "c": 3.697}, "sites": [["Hf", "3f", 0.3944, 0, 0], ["Ir", "1a", 0, 0, 0], ["Ir", "2d", "1/3", "2/3", 0.5], ["Sn", "3g", 0.7324, 0, 0.5]]}}, "values": {"formation_energy_eV_per_atom": -0.751, "energy_above_hull_meV_per_atom": 43, "cohesive_energy_eV_per_atom": 6.33, "band_gap_eV": 0.0, "states_at_fermi_level_per_eV_per_atom": 0.17, "unenhanced_sommerfeld_coefficient_mJ_per_K2_per_mol_of_atoms": 0.4, "density_g_per_cm3": 14.28, "volume_Å3_per_atom": 18.97, "magnetic_order": "none", "formation_energy_with_spin_orbit_eV_per_atom": -0.75, "band_gap_with_spin_orbit_eV": 0.0, "states_at_fermi_level_with_spin_orbit_per_eV_per_atom": 0.18, "dimensions_of_bonding": 3, "is_polar": false, "nearest_neighbours_Å": {"Ir–Sn": 2.69, "Hf–Ir": 2.88}, "neighbours": {"Hf": "5 Ir (1 at 2.88 and 4 at 2.91 Å), 6 Sn (2 at 3.08 and 4 at 3.15 Å) and 2 Hf at 3.70 Å", "Ir1": "6 Sn at 2.69 Å and 3 Hf at 2.88 Å", "Ir2": "3 Sn at 2.71 Å and 6 Hf at 2.91 Å", "Sn": "4 Ir (2 at 2.69 and 2 at 2.71 Å) and 6 Hf (2 at 3.08 and 4 at 3.15 Å)"}, "shortest_distances_of_other_pairs_Å": {"Sn–Sn": 3.38, "Ir–Ir": 3.7}, "lowest_mixture_of_other_formulas": [{"formula": "Hf3Ir4Sn3", "space_group": "P3m1", "share_of_atoms": 0.833, "formation_energy_eV_per_atom": -0.835, "structure_is_from": "our own calculations"}, {"formula": "Hf5Sn4", "space_group": "P6_3/mcm", "share_of_atoms": 0.125, "formation_energy_eV_per_atom": -0.436, "structure_is_from": "the Materials Project"}, {"formula": "HfSn2", "space_group": "P6_222", "share_of_atoms": 0.042, "formation_energy_eV_per_atom": -0.264, "structure_is_from": "the Materials Project"}], "energy_above_that_mixture_meV_per_atom": 11}, "notes_on_the_results": {"notes": ["The crystal lies 43 meV per atom above another structure of this formula, one from OQMD in space group F-43m. That structure has a formation energy of −0.794 eV per atom and 21.2 Å³ per atom, and is listed with 3 atoms in its primitive cell. On its own mesh of k-points, that structure's gap is zero in r²SCAN.", "The relaxed crystal is itself among the listed phases, one from the Materials Project, and the Materials Project or the COD lists a sample in its space group.", "No lower state came from starting with parallel spins."]}, "run_times": {"relaxation_and_ground_state": ["r²SCAN single point, 5 runs (9 atoms): from 13 s (250 k-points, light settings) to 30 s (96 k-points, spin-polarised) on 4 vCPUs, summing to 1.9 min.", "r²SCAN relaxation (9 atoms, 250 k-points, 4 steps): 39 s on 4 vCPUs (Intel Xeon).", "r²SCAN single point with band energies (9 atoms, 396 k-points, bands at 132 k-points): 14 s on 16 vCPUs (AMD EPYC).", "r²SCAN single point with density of states (9 atoms, 128 k-points, 1,024-point k-mesh for the density of states): 25 s on 4 vCPUs (AMD EPYC).", "r²SCAN+SOC single point with density of states (9 atoms, 128 k-points, 1,024-point k-mesh for the density of states): 34 s on 16 vCPUs (AMD EPYC).", "Together these used 25 vCPU-minutes."]}}